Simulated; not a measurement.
{"formula": "Ba3InSe4Br", "space_group": "I4/mcm", "property": "point defect", "of": {"defect": "V on In's site"}, "method": {"name": "r²SCAN+rVV10 supercell at one k-point, searched from several starting structures in PBEsol, corrected for its size, and set against HSE06's band edges", "program": "VASP 6.6.1, with our DFT code for the band edges and the permittivity, and pydefect 0.10.1 for the correction", "known_error": "Twenty-nine levels of Ti to Cu, nearly all in tetrahedral semiconductors, were 0.2 eV from measured ones on average, but both in gaps of over 3.5 eV were 0.8 too high; formation energies were 0.5 eV off for Schottky and Frenkel pairs, nearly all in halides, and a like calculation of neutral oxygen vacancies was 0.8 eV off."}, "notes": ["Charges from +2 to −4 were calculated, in a supercell of 54 atoms whose images lie 9.7 Å apart. There, at one mean-value k-point, away from Γ, VASP relaxed 37 defect structures with PBEsol, and then, with r²SCAN+rVV10, the best at each charge that the defect held. A relaxation stops, often at its first step in the second functional, once it is predicted to gain under 4 meV more in the first or 8 meV in the second, and that gain is counted. One that runs out of steps may have up to 50 meV left. The size correction (after Kumagai and Oba) uses a static permittivity of 16 to 20 by axis.", "The remaining notes are on the crystal's structure and ground state.", "The gap in r²SCAN+rVV10 is typically 20 to 30% too narrow, by our tests."], "caution": "Some of these results are doubtful; see the notes after them.", "values": {"host_band_gap_eV": 3.15, "stable_charges": [2, 1, 0, -1], "transition_levels": [{"charges": "+2/+1", "above_valence_band_eV": 0.8, "below_conduction_band_eV": 2.35}, {"charges": "+1/0", "above_valence_band_eV": 1.5, "below_conduction_band_eV": 1.65}, {"charges": "0/-1", "above_valence_band_eV": 2.15, "below_conduction_band_eV": 1.0}], "formation_energy_with_fermi_level_at_valence_band_top_eV": {"+2": -1.76, "+1": -0.96, "0": 0.54, "-1": 2.68, "-2": 6.02, "-3": 9.59, "-4": 12.55}, "formation_energy_with_fermi_level_in_mid_gap_eV": 0.54, "growth_for_these_energies": {"favours_the_defect": "most", "chemical_potentials_from_elements_at_0_K_eV": {"V": -1.94, "In": -1.48}, "in_equilibrium_with": ["solid BaBr₂ from the Materials Project", "solid BaSe from the Materials Project", "solid V₅Se₈ from the Materials Project", "solid V₃Se₄ from the Materials Project"]}, "unpaired_electrons": {"+2": 0, "+1": 1, "0": 2, "-1": 3}, "capture_of_a_carrier": {"charge_before": 1, "captures": "electron", "zero_phonon_line_eV": 1.65, "relaxation_energy_eV": 0.61, "mean_phonon_energy_meV": 22, "huang_rhys_factor": 27.3, "classical_barrier_to_nonradiative_capture_eV": 0.44, "emission_peak_if_radiative_eV": 1.03, "emission_width_at_300_K_eV": 0.43}}, "structure": {"cell": {"a": 8.663, "c": 14.992}, "sites": [["Ba", "4a", 0, 0, 0.25], ["Ba", "8h", 0.1506, 0.6506, 0], ["In", "4b", 0, 0.5, 0.25], ["Se", "16l", 0.1614, 0.6614, 0.3578], ["Br", "4c", 0, 0, 0]], "relaxed_in": "r²SCAN+rVV10", "starting_structure": "a calculated one from the Open Quantum Materials Database"}, "ground_state": {"method": "r²SCAN+rVV10", "program": "our DFT code", "energy_above_hull_meV_per_atom": 0, "magnetic_order": "none"}, "notes_on_the_results": {"notes": ["Aligned by the mean electrostatic potential, HSE06's valence-band top lies 0.31 eV below r²SCAN+rVV10's, and its conduction-band bottom 0.20 eV above r²SCAN+rVV10's, whose gap is 2.64 eV with the supercell's settings. Unless it is said below, a deep level stays put while those edges move, so its depth changes by that edge's shift.", "At a charge of +2, it has 4 Se at 2.28 Å, where In had 4 Se at 2.55 Å. At a charge of +1, with one unpaired electron and 89% of the atoms' spin on one V, it has 4 Se at 2.34 Å, where In had 4 Se at 2.55 Å. At a charge of 0, with two unpaired electrons and 93% of the atoms' spin on one V, it has 4 Se at 2.42 Å, where In had 4 Se at 2.55 Å. At a charge of −1, with three unpaired electrons and 93% of the atoms' spin on one V, it has 4 Se at 2.48 Å, where In had 4 Se at 2.55 Å.", "At a charge of +1 the defect can capture an electron from the conduction-band bottom, which frees 1.65 eV. The atoms then move, by 4.8 amu^½ Å in mass-weighted distance, and give 0.61 eV to phonons, so the emission peaks at 1.03 eV. Of that relaxation, 0.20 eV is the correction for the cell's size, mostly for the ions' polarisation beyond it. The motion and its forces are only those within the cell. By the forces that set off that motion, the phonons' mean energy is 22 meV, and so the Huang–Rhys factor is 27. That makes the band 0.28 eV wide at half its height in the cold, and 0.43 eV at 300 K. The two states' parabolas cross 0.44 eV up, which is the classical barrier to capture without light. Any error in HSE06's gap passes into these energies. Stiff modes rule the phonons' mean energy, so the Huang–Rhys factor is a lower bound. This isn't the light of a transition within V's own d or f shells, which wasn't calculated. In our tests in GaN, this method's emission peaks were 0.15 to 0.9 eV too low.", "At a charge of −4 at least one starting structure didn't settle, or rearranged the whole cell, and is left out. Where V has a partly filled d or f shell, its levels are less sure, since r²SCAN misplaces such a shell.", "Br₂ is taken as no richer than at 1000 K and 1 bar, and all else is at 0 K. With the Fermi level less than 0.96 eV above the valence-band top, or less than 0.46 eV below the conduction-band bottom, its energy is below zero, so it would form until it had pushed the Fermi level back.", "Only the nearest neighbours are listed, so longer bonds may be left out. HSE06 often makes so wide a gap too narrow, by a few tenths of an eV or, in the widest, by over 2 eV, so levels may lie further from one edge or both than is given, and one just inside the true gap may be missed. The edges' error also passes into the formation energies of charged states, and of those with a shallow or localised carrier."]}, "run_times": {"this_property": ["Our DFT code, r²SCAN single point, 2 runs (18 atoms): 13 s (16 k-points) and 21 s (75 k-points) on 4 vCPUs (AMD EPYC).", "Our DFT code, r²SCAN single point with band energies (18 atoms, 16 k-points, bands at 37 k-points): 15 s on 16 vCPUs (AMD EPYC).", "Our DFT code, r²SCAN single point with band energies, 2 runs (18 atoms, 16 k-points): 19 s (bands at 6 k-points) and 26 s (bands at 13 k-points) on 4 vCPUs (AMD EPYC).", "Our DFT code, HSE06 single point with band energies (18 atoms, 16 k-points, bands at 2 k-points): 2.0 min on 16 vCPUs (Intel Xeon).", "Our DFT code, r²SCAN single point with band energies (18 atoms, 32 k-points, bands at 4 k-points): 9 s on 4 vCPUs (AMD EPYC).", "Our DFT code, r²SCAN DFPT Γ-point phonons, permittivity and Born charges with their ground state (18 atoms, 32 k-points, further k-points of its own for the field's response): 92 s on 16 vCPUs (Intel Xeon).", "pydefect, finite-size charge corrections, 38 runs: 2 to 3 s each on 4 vCPUs (AMD EPYC), summing to 87 s.", "Its runs, timed or not, include those on the perfect crystal, and any on an element, but not those behind its hull of competing phases."]}}